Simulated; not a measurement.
{"fragment": "Mo(CO)6", "formula": "MoC6O6", "covered_by": "Mo*, 32 in the cell, or 19.4 a nm²", "face": "tetragonal MoSi₂(112)", "about": "Part of a network of reactions for the thermal atomic layer deposition of MoSi2 on itself. The slab was cut from the crystal at rev-vdW-DF2's lattice (a = 3.215, c = 7.867 Å), and is 8.3 Å thick, with its lowest 57% of atoms held and Si outermost. In rev-vdW-DF2 it had the lowest surface energy of 19 endings of 9 low-index faces that aren't polar, each in its smallest cell, at chemical potentials midway between those of the film's equilibria with its two neighbouring solids. In rev-vdW-DF2's tests of this slab with Cl, CO and an adatom, a finer k-mesh than the energies' moved an energy of adsorption by up to 0.02 eV (1.8%), a wider cell (where the site was the same) by 0.03 eV (2.3%), and more held layers by 0.09 eV (7.4%), where the percentages are of those energies' mean size. Its outer atoms shift off their symmetric places, in patterns that lie within 0.02 eV a cell of one another. The film is taken to be this form of the crystal, though it may grow in another, or be amorphous.", "method": "Plane-wave PAW DFT in our DFT code. rev-vdW-DF2 made the structures and vibrations, from starts that learned potentials proposed, and r²SCAN+rVV10, optB88-vdW and RPBE are single points on those structures. optB88-vdW is close kin to rev-vdW-DF2, so their agreement shows little. RPBE has no dispersion, so it binds large fragments too weakly, to the slab and to each other. A star marks what is adsorbed. Energies are electronic, with no zero-point energy unless they say so. PET-MAD ran with D3 dispersion. The slab is Mo32Si80, with its lowest 64 atoms held, in a cell of 1.65 nm² by 30 Å, with a dipole correction. Its k-mesh is 2×2 shifted for structures and 2×2 shifted for energies, which are extrapolated from a Gaussian smearing of 0.2 eV. Each energy had a search for lower electronic states. rev-vdW-DF2's also tested for a magnet, and the other methods have spin only where it found one. In a bond or a structure the slab's atoms are marked (s) and the layer's (l), and z is from the slab's highest atom under the layer alone. Atoms count as bonded within 1.22 times the sum of their covalent radii plus 0.1 Å, and hollows of different stacking aren't told apart. Wavenumbers are with the slab held still, so by the reduced mass the stretch of a bond to one of its atoms is too low, by up to about half where that atom is much the lighter. The layer is held still too, so the stretch of a heavy atom's bond to one of its light atoms can be several times too low. The layer serves as the surface. Its atoms stay near their places in the lowest arrangement found in which all touch the slab, and none of the slab's moves by over about 1.8 Å. Each energy is taken against that layer alone. Whatever the equation names is added to the whole layer. Whether such a layer would form, or last at a process's temperature, isn't tested here.", "the_layer_alone_in_rev-vdW-DF2": {"copies_by_their_bonds": {"Mo to 2 Si": 8, "Mo to 1 Mo and 3 Si": 8, "Mo to 2 Mo and 5 Si": 8, "Mo to 1 Si": 8}, "contacts_of_bonding_length_between_copies": {"Mo–Mo": 88}}, "known_errors": ["Against 9 binding energies of H, O and small molecules on Ru, Rh and Ir, derived from measurements, the mean absolute error was 0.33 eV (29% of the mean size) in rev-vdW-DF2, 0.49 (43%) in r²SCAN+rVV10, 0.33 (29%) in optB88-vdW and 0.29 (25%) in RPBE. In rev-vdW-DF2, all of them were too strong. RPBE's error is mostly that of NH₃ and two alkanes, which it binds too weakly or not at all. In rev-vdW-DF2, 7 differences between them of over 0.2 eV (0.61 on average) were 25% off, and 100% had the right sign. So rev-vdW-DF2 missed our pass mark (0.2 eV and 25%, with differences under 50% off and 85% right in sign). Trends between faces are barely tested. No measured case had a halogen, a precursor or a large ligand, or was on Mo or a compound.", "In all 26 whole reactions that were checked against tabulated enthalpies (of metal halides, carbonyls and RuO₄), all four methods put the way from the gaseous precursor to the film too far uphill, by a mean 1.6 to 1.9 eV a molecule (47% to 57% of the mean size). Their spread doesn't show this error, and how it's shared among the steps is unknown.", "That check is of clean faces. Among spectators only two values were checked, water's binding among O on Ru and CO's barrier to burning among O on Rh (with 0.44 of a layer, against the measured 0.5), and the mean absolute error was 0.18 eV (20% of the mean size) in rev-vdW-DF2, 0.33 (37%) in r²SCAN+rVV10, 0.18 (21%) in optB88-vdW and 0.27 (30%) in RPBE. These are too few for a pass.", "A lower arrangement may exist. A fragment that is no step's reactant has seldom had such a start.", "Of 161 random states and tops on covered faces, a search twice as long from another seed found one lower by over 0.1 eV for 29 (18%), by 1.12 eV at most, and only a higher one for 25. It found one for 1 of the 2 that had none.", "In 14 random cases with no spin in the narrower cells, VASP's r²SCAN+rVV10 gave the saddles' heights over their two ends within 0.008 eV of this program's on average (1.0% of their mean size), and 0.04 eV at worst."], "search": "The learned potential PET-MAD relaxed 112 starts, and then 96 changes to the lowest. The starts brought the free molecule down onto the layer, and as that could bond its centre to the surface, 72 more were docked. Another learned potential relaxed the lowest again, with more starts. DFT relaxed 4 of the proposed structures.", "reaction": "Mo(CO)6(g) → Mo(CO)6*", "its_energy_eV": {"covered": {"rev-vdW-DF2": -5.27, "r²SCAN+rVV10": -5.85, "optB88-vdW": -4.94, "RPBE": -2.45, "range": "3.40 eV, 73% of their mean size (0.91 eV without RPBE)", "signs": "agree"}}, "in_rev-vdW-DF2": {"bonded": "Mo to 4 Mo; C to 3 Mo (×2); O to 1 Mo; O to 2 Mo (×2); C to 1 Mo; C to 4 Mo", "bonds_to_the_slab_Å": {"Mo1–Mo(l)": [2.83, 2.93, 2.93, 2.99], "C4–Mo(l)": [2.05, 2.21, 2.48], "O5–Mo(l)": [2.03], "C6–Mo(l)": [2.03, 2.17, 2.31], "O7–Mo(l)": [2.09, 2.3], "C10–Mo(l)": [2.42], "C12–Mo(l)": [2.22, 2.23, 2.36, 2.36], "O13–Mo(l)": [2.12, 2.15]}, "own_bonds_Å": {"Mo1–C2": 2.02, "C2–O3": 1.15, "Mo1–C4": 2.41, "C4–O5": 1.31, "Mo1–C6": 2.33, "C6–O7": 1.34, "Mo1–C8": 2.01, "C8–O9": 1.15, "Mo1–C10": 2.0, "C10–O11": 1.18, "Mo1–C12": 2.39, "C12–O13": 1.4}, "bader_charge_e": -3.59, "bader_charges_e": {"Mo1": 1.21, "C2": 0.86, "O3": -1.1, "C4": -0.03, "O5": -1.09, "C6": -0.19, "O7": -1.07, "C8": 0.86, "O9": -1.11, "C10": 0.59, "O11": -1.1, "C12": -0.36, "O13": -1.07}, "work_function_eV": {"the_layer_alone": 4.36, "with_it": 5.01}, "wavenumbers_cm-1": "38 49 64 65 84 94 109 134 155 184 197 264 308 319 322 349 372 381 391 402 410 427 433 446 450 455 468 475 483 493 517 533 555 819 1127 1173 1813 1957 1993", "structure_Å": "Mo1 0.00 0.00 4.32; C2 -1.19 0.27 5.93; O3 -1.83 0.45 6.87; C4 -0.99 -2.12 3.76; O5 -0.74 -3.30 4.27; C6 -1.78 1.13 3.32; O7 -3.01 1.09 3.83; C8 1.10 -1.18 5.53; O9 1.68 -1.87 6.24; C10 0.94 1.62 5.01; O11 1.40 2.56 5.57; C12 1.68 -0.59 2.73; O13 2.77 -1.28 3.28; Mo(l) -0.10 -1.53 1.82; Mo(l) 1.63 1.64 2.70; Mo(l) -2.38 -0.90 2.87; Mo(l) -0.66 1.11 1.63; Mo(l) 0.44 -3.86 2.72; Mo(l) -3.49 1.77 1.91; Mo(l) 2.61 -2.34 1.46; Mo(l) 1.92 0.01 0.47; Mo(l) 4.80 -1.25 2.57"}, "notes": ["So that value says nothing of the layer's effect, and isn't given."], "doubts": ["Some of these results are doubtful; see the notes after them."], "notes_on_the_results": {"doubts": ["In rev-vdW-DF2 1 of 4 starts of Mo(CO)6* didn't stay as they were. The lowest of those became Mo(CO)5* + CO*, 0.91 eV below the given state, which may be short-lived."]}, "run_times": ["a search for a fragment's layers with the learned potential PET-MAD (150 atoms): 8,400 s on 16 vCPUs (Intel Xeon).", "anneals by molecular dynamics, and relaxations with a learned potential, and not DFT (144 atoms): 134 s on one shared H100.", "relaxations with a learned potential, and not DFT, 2 runs (144 to 157 atoms): 2 to 46 s each on one shared H100.", "rev-vdW-DF2 relaxation of a slab in our DFT code, 9 runs (144 to 157 atoms): 167 to 2,412 s each on 16 vCPUs (AMD EPYC, Intel Xeon).", "rev-vdW-DF2 single point on a slab in our DFT code, with a search for lower electronic states, 5 runs (144 to 157 atoms): 55 to 516 s each on 16 vCPUs (AMD EPYC, Intel Xeon).", "a search for a fragment's poses with the learned potential PET-MAD (157 atoms): 3,312 s on 16 vCPUs (AMD EPYC).", "r²SCAN+rVV10 single point on a slab in our DFT code, with a search for lower electronic states, 2 runs (144 to 157 atoms): 178 to 246 s each on 16 vCPUs (AMD EPYC).", "optB88-vdW single point on a slab in our DFT code, with a search for lower electronic states, 2 runs (144 to 157 atoms): 82 to 101 s each on 16 vCPUs (AMD EPYC, Intel Xeon).", "RPBE single point on a slab in our DFT code, with a search for lower electronic states, 2 runs (144 to 157 atoms): 111 to 131 s each on 16 vCPUs (Intel Xeon).", "rev-vdW-DF2 force constants of an adsorbate by finite differences in our DFT code, 3 runs (157 atoms): 1,405 to 4,198 s each on 16 vCPUs (AMD EPYC, Intel Xeon)."]}